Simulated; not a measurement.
{"formula": "C10H12O2S4W", "space_group": "P-1", "property": "band gap", "method": {"name": "HSE06, without phonons or spin–orbit coupling, but for the values that name the coupling", "program": "dft", "known_error": ""}, "notes": ["The change that spin–orbit coupling makes to the gap is from HSE06 made self-consistent with it."], "structure": {"cell": {"a": 7.021, "b": 7.407, "c": 13.534, "alpha": 93.62, "beta": 92.47, "gamma": 95.35}, "sites": [["W", "2i", 0.2252, 0.2753, 0.2361], ["H", "2i", 0.0742, 0.7791, 0.4827], ["H", "2i", 0.1509, 0.6256, 0.109], ["H", "2i", 0.1685, 0.358, 0.8396], ["H", "2i", 0.1476, 0.8637, 0.121], ["H", "2i", 0.222, 0.1307, 0.8459], ["H", "2i", 0.234, 0.3193, 0.5848], ["H", "2i", 0.2988, 0.7649, 0.0356], ["H", "2i", 0.2844, 0.9114, 0.4528], ["H", "2i", 0.2922, 0.7666, 0.5511], ["H", "2i", 0.3763, 0.2735, 0.4827], ["H", "2i", 0.3745, 0.1339, 0.584], ["H", "2i", 0.4008, 0.3105, 0.8789], ["C", "2i", 0.0002, 0.7386, 0.9897], ["C", "2i", 0.0422, 0.1029, 0.3004], ["C", "2i", 0.1593, 0.7484, 0.0677], ["C", "2i", 0.1883, 0.2671, 0.987], ["C", "2i", 0.2283, 0.7794, 0.477], ["C", "2i", 0.2487, 0.2674, 0.8823], ["C", "2i", 0.2788, 0.6293, 0.4065], ["C", "2i", 0.3702, 0.2736, 0.5634], ["C", "2i", 0.3981, 0.0799, 0.2514], ["C", "2i", 0.4653, 0.6069, 0.387], ["O", "2i", 0.0595, 1.0012, 0.6631], ["O", "2i", 0.4938, 0.9636, 0.2608], ["S", "2i", 0.0594, 0.7373, 0.868], ["S", "2i", 0.0961, 0.4824, 0.3511], ["S", "2i", 0.3639, 0.2652, 0.0787], ["S", "2i", 0.484, 0.5615, 0.6977]], "relaxed_in": "r²SCAN+rVV10", "starting_structure": "a measured one from the Crystallography Open Database"}, "values": {"band_gap_eV": 1.87, "gap_type": "direct", "valence_top_at": "Γ", "conduction_bottom_at": "Γ", "least_direct_gap_eV": 1.87, "band_gap_with_spin_orbit_eV": 1.87, "least_direct_gap_with_spin_orbit_eV": 1.87}, "ground_state": {"method": "r²SCAN+rVV10", "program": "dft", "energy_above_hull_meV_per_atom": 193, "band_gap_eV": 1.41, "band_gap_with_spin_orbit_eV": 1.4, "magnetic_order": "none"}, "run_times": {"this_property": ["HSE06 single point with band energies (58 atoms, 18 k-points, bands at 6 k-points): 56 s on 32 vCPUs (Intel Xeon).", "HSE06 single point with band energies (58 atoms, 9 k-points, bands at 1 k-point): 58 s on 16 vCPUs (Intel Xeon).", "HSE06+SOC single point with band energies (58 atoms, 9 k-points, bands at 1 k-point): 2.3 min on 32 vCPUs (Intel Xeon).", "Together these used 2.0 vCPU-hours."]}}